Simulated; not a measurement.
{"material": "amorphous SiO₂/largely crystalline HfO₂ with an oxide layer of 50% La and 50% Na", "family": "dipole layers between amorphous silica and largely crystalline hafnia", "design": {"dopant": "Na", "codopant": "La", "share": 50}, "added_cations_1e14_per_cm2": {"La": 3.63, "Na": 3.63}, "method": "Learned potentials made this structure. NEP89 quenched the two films, and PET-MAD relaxed them, and then, with every mass set to 25 u, melted the middle of the stack at 5000 K, held it at 3200 K for 4.5 ps, cooled it to 1400 K in 9 ps and then to 100 K, and relaxed it. r²SCAN at 500 eV (PAW, Γ point, dipole correction) then relaxed it for up to 12 steps, towards 0.12 eV/Å. Atoms tagged 0 stayed where the potentials put them, and those tagged 2 moved as one body. The undoped stacks' and crystalline oxides' values were calculated beforehand in the DFT code, with the same PAW files. A threshold shift is the vacuum step of a blank, which is the same stack with a layer of HfO₂, less this stack's.", "check_against_measurements": "This method missed its check: for six elements, differences between mean shifts were 0.32 V off, where 0.25 was allowed and predicting no change gives 0.44. That supports a large change's direction, and not its size. The other quantities are unchecked. No measured shift was compared for Na.", "limits": "There is no silicon channel, gate metal or fixed charge, and the layer was put at the interface by hand. The potentials have no explicit long-range electrostatics. PET-MAD's energies favour large dipoles more than r²SCAN's do, so it probably exaggerates differences between layers. The slab's free faces can set its gap. The melt's height is fixed by an assumed volume for each oxide, which the added thickness mostly repeats.", "note": "This is one small glass. Its step scatters from glass to glass by 0.6 to 1.2 V, depending on the layer, so only the mean of many is a prediction. A state's shares are as the DFT code divides it among the atoms, and another division would give other shares.", "zero_of_the_shifts": "The blank only adds HfO₂ to HfO₂, which should shift nothing, yet its vacuum step lies 0.26 ± 0.05 V from that of the stack with no layer, for an unknown cause. So the zero of these shifts is unsure by about that much, and those from the blank were mostly more negative than the measured ones.", "threshold_shift_of_all_cells_V": {"mean": -1.167, "standard_error": 0.083, "cells": 125, "mean_from_the_stack_with_no_layer": -0.897}, "r2SCAN": {"vacuum_step_hafnia_less_silica_eV": 0.782, "slab_gap_eV": 3.446, "highest_filled_state_shares": {"Si": 0.0, "O": 0.94, "Hf": 0.05, "Na": 0.0, "La": 0.0}, "lowest_empty_state_shares": {"Si": 0.25, "O": 0.7, "Hf": 0.0, "Na": 0.05, "La": 0.01}, "threshold_shift_V": -2.178, "largest_force_left_eV_per_angstrom": 0.229, "dopants": {"La": {"effective_coordination_number": 5.33, "oxygen_bond_angstrom": 2.404, "share_of_its_oxygens_on_Si": 0.32, "share_of_its_oxygens_on_Hf": 0.79}, "Na": {"effective_coordination_number": 4.32, "oxygen_bond_angstrom": 2.434, "share_of_its_oxygens_on_Si": 0.67, "share_of_its_oxygens_on_Hf": 0.39}}, "Si_O_Si_bridges": 45, "oxygens_on_one_Si": 6, "O_O_bonds": 0}, "structure_from_the_learned_potentials": {"cell_angstrom": [10.5, 10.5, 29.0], "elements": "Si O O Si O O O O O O O O O O Si O O O O Si O Si O Si O O O Si O O Si O Si Si O O O O O Si O O Si Si Si Si Si O O O O O O Si Si O O O Si Si Si Si O O O O O O Si Si O O O O Hf O O Hf Hf O O Hf O O O O O Hf Hf O O Hf Hf O O Hf O O O O O Hf O O O Hf Hf Hf O O Hf O O O Hf O O O O O O O O Hf O Hf Hf Hf Hf O O O O O O O O Hf Hf Hf Hf O O O Na La Na La O O Na Na O O La O O La O O", "tags": "1001111100110100100000001010110110011001000101000001100100111100111110012212212222211111122211212111212122211212122211221122112121112212122211111111111111111111", "positions_angstrom": [[5.437, 6.328, 9.771], [6.033, 1.217, 6.432], [3.886, 8.082, 8.748], [3.185, 6.496, 11.775], [2.564, 2.074, 13.07], [9.932, 7.944, 14.808], [10.197, 0.886, 9.543], [6.238, 5.677, 11.081], [4.447, 2.524, 8.159], [1.002, 2.716, 5.395], [3.869, 6.131, 10.336], [9.43, 9.97, 13.084], [8.086, 0.843, 8.118], [1.365, 7.687, 9.805], [3.244, 1.565, 8.688], [6.092, 9.52, 7.964], [0.654, 2.526, 11.299], [9.304, 9.105, 8.167], [6.905, 5.936, 6.161], [1.547, 9.244, 5.999], [5.449, 5.414, 8.411], [9.769, 4.477, 8.628], [0.288, 3.91, 7.528], [2.596, 6.413, 6.122], [6.811, 10.42, 12.524], [10.462, 9.365, 5.72], [8.706, 1.598, 11.614], [6.982, 0.121, 7.134], [1.732, 5.79, 11.672], [6.088, 7.734, 9.566], [2.14, 1.703, 6.01], [9.815, 6.992, 11.417], [5.899, 6.368, 12.533], [4.805, 9.402, 8.935], [7.857, 9.764, 6.066], [9.169, 3.321, 9.594], [1.577, 9.508, 13.833], [8.753, 5.523, 7.938], [1.642, 5.239, 5.524], [2.078, 1.743, 11.602], [5.622, 3.816, 6.259], [9.032, 7.354, 6.103], [8.516, 5.862, 6.374], [8.36, 0.042, 11.997], [4.952, 2.414, 6.608], [10.382, 9.407, 14.347], [9.152, 8.893, 6.532], [4.192, 6.049, 6.102], [2.104, 0.169, 5.458], [2.278, 7.878, 5.417], [9.487, 4.816, 5.513], [2.896, 2.133, 10.177], [8.401, 9.803, 10.507], [5.515, 5.344, 6.775], [2.284, 7.912, 8.499], [5.062, 9.865, 10.538], [2.138, 6.531, 7.677], [2.01, 1.713, 7.646], [9.002, 10.404, 9.093], [2.611, 9.555, 12.54], [0.586, 6.505, 10.672], [9.805, 2.139, 10.528], [3.814, 0.082, 8.526], [1.738, 9.137, 7.602], [0.291, 5.31, 9.585], [4.28, 6.03, 12.901], [6.95, 5.941, 13.627], [4.166, 9.932, 13.018], [5.488, 9.537, 12.057], [0.465, 4.179, 5.938], [3.65, 2.209, 5.66], [2.849, 8.061, 11.998], [7.296, 10.134, 23.538], [2.048, 3.123, 23.556], [7.742, 8.176, 19.221], [2.048, 10.127, 23.544], [4.492, 6.62, 23.605], [2.247, 8.362, 19.464], [5.92, 3.123, 22.064], [9.736, 3.127, 23.602], [7.296, 3.13, 23.532], [0.675, 10.128, 22.072], [9.737, 6.63, 23.596], [0.695, 3.135, 15.918], [6.53, 7.723, 17.696], [9.229, 8.348, 17.587], [6.236, 3.067, 19.901], [5.057, 3.155, 17.976], [7.563, 4.89, 19.57], [2.048, 6.63, 23.554], [4.492, 3.118, 23.6], [0.678, 3.129, 22.081], [1.948, 5.1, 19.468], [9.018, 1.31, 17.6], [10.061, 4.878, 21.786], [4.681, 10.415, 18.366], [2.084, 8.375, 21.592], [0.753, 10.1, 19.847], [6.155, 10.167, 19.783], [3.952, 10.49, 16.403], [7.332, 8.377, 21.587], [0.079, 7.013, 16.716], [10.059, 8.379, 21.78], [0.894, 6.753, 20.005], [2.087, 4.88, 21.599], [8.59, 8.378, 23.169], [3.34, 1.37, 23.177], [7.608, 1.34, 19.254], [6.258, 4.896, 17.971], [7.334, 4.885, 21.583], [1.999, 1.311, 19.496], [4.491, 10.12, 23.602], [4.483, 6.355, 16.316], [9.737, 10.128, 23.595], [8.587, 1.378, 23.166], [7.331, 1.378, 21.58], [3.634, 4.594, 18.338], [8.691, 3.4, 18.875], [10.06, 1.381, 21.782], [4.804, 1.371, 21.781], [6.16, 6.606, 19.988], [0.005, 10.392, 15.613], [4.81, 4.874, 21.789], [3.34, 8.37, 23.178], [6.209, 1.367, 17.783], [4.88, 6.56, 18.377], [8.588, 4.878, 23.169], [10.179, 10.14, 17.916], [5.922, 10.124, 22.07], [1.197, 3.177, 19.885], [1.705, 6.777, 15.443], [1.322, 8.524, 17.617], [2.084, 1.383, 21.592], [4.808, 8.372, 21.787], [1.149, 5.472, 17.669], [7.297, 6.629, 23.548], [2.002, 0.084, 11.459], [0.678, 6.628, 22.077], [5.926, 6.624, 22.075], [3.343, 4.871, 23.182], [9.398, 3.294, 16.894], [8.648, 10.073, 19.377], [3.355, 6.649, 19.718], [4.321, 3.034, 16.136], [2.549, 4.494, 9.273], [7.057, 5.738, 15.915], [9.343, 6.263, 13.392], [2.634, 4.754, 15.944], [3.989, 8.428, 18.1], [3.793, 1.802, 18.746], [6.285, 1.689, 15.454], [8.2, 7.521, 10.032], [5.876, 8.006, 12.39], [7.767, 3.399, 15.872], [2.095, 1.33, 15.494], [8.698, 6.465, 19.418], [9.276, 5.47, 16.485], [3.353, 8.328, 15.813], [3.264, 10.132, 19.767], [1.29, 0.969, 17.684]]}, "structure_after_r2SCAN": {"cell_angstrom": [10.5, 10.5, 29.0], "elements": "Si O O Si O O O O O O O O O O Si O O O O Si O Si O Si O O O Si O O Si O Si Si O O O O O Si O O Si Si Si Si Si O O O O O O Si Si O O O Si Si Si Si O O O O O O Si Si O O O O Hf O O Hf Hf O O Hf O O O O O Hf Hf O O Hf Hf O O Hf O O O O O Hf O O O Hf Hf Hf O O Hf O O O Hf O O O O O O O O Hf O Hf Hf Hf Hf O O O O O O O O Hf Hf Hf Hf O O O Na La Na La O O Na Na O O La O O La O O", "tags": "1001111100110100100000001010110110011001000101000001100100111100111110012212212222211111122211212111212122211212122211221122112121112212122211111111111111111111", "positions_angstrom": [[5.433, 6.318, 9.776], [6.033, 1.217, 6.432], [3.886, 8.082, 8.748], [3.171, 6.564, 11.684], [2.758, 2.239, 12.806], [9.991, 8.317, 14.774], [10.182, 0.881, 9.541], [6.198, 5.711, 11.119], [4.447, 2.524, 8.159], [1.002, 2.716, 5.395], [3.847, 6.095, 10.281], [9.457, 10.195, 13.016], [8.086, 0.843, 8.118], [1.311, 7.681, 9.767], [3.244, 1.565, 8.688], [6.092, 9.52, 7.964], [0.618, 2.535, 11.267], [9.304, 9.105, 8.167], [6.905, 5.936, 6.161], [1.547, 9.244, 5.999], [5.449, 5.414, 8.411], [9.769, 4.477, 8.628], [0.288, 3.91, 7.528], [2.596, 6.413, 6.122], [6.805, 10.462, 12.495], [10.462, 9.365, 5.72], [8.606, 1.692, 11.523], [6.982, 0.121, 7.134], [1.713, 5.872, 11.693], [6.075, 7.731, 9.57], [2.14, 1.703, 6.01], [9.836, 6.976, 11.544], [5.844, 6.391, 12.581], [4.805, 9.402, 8.935], [7.857, 9.764, 6.066], [9.141, 3.317, 9.54], [1.567, 9.606, 13.49], [8.753, 5.523, 7.938], [1.642, 5.239, 5.524], [2.094, 1.828, 11.451], [5.622, 3.816, 6.259], [9.032, 7.354, 6.103], [8.516, 5.862, 6.374], [8.336, 0.143, 11.962], [4.952, 2.414, 6.608], [10.532, 9.729, 14.211], [9.152, 8.893, 6.532], [4.192, 6.049, 6.102], [2.104, 0.169, 5.458], [2.278, 7.878, 5.417], [9.487, 4.816, 5.513], [2.863, 2.3, 10.067], [8.379, 9.829, 10.511], [5.515, 5.344, 6.775], [2.284, 7.912, 8.499], [5.104, 9.898, 10.501], [2.138, 6.531, 7.677], [2.01, 1.713, 7.646], [8.991, 10.389, 9.096], [2.64, 9.626, 12.305], [0.535, 6.528, 10.675], [9.77, 2.154, 10.489], [3.814, 0.082, 8.526], [1.738, 9.137, 7.602], [0.27, 5.303, 9.612], [4.202, 6.113, 12.864], [6.808, 5.946, 13.71], [4.16, 9.98, 12.918], [5.51, 9.575, 12.022], [0.465, 4.179, 5.938], [3.65, 2.209, 5.66], [2.948, 8.159, 11.719], [7.836, 10.948, 23.073], [2.588, 3.937, 23.09], [8.278, 8.989, 18.894], [2.588, 10.942, 23.078], [5.031, 7.434, 23.139], [2.855, 9.184, 19.059], [6.46, 3.938, 21.599], [10.275, 3.941, 23.136], [7.835, 3.945, 23.066], [1.215, 10.943, 21.607], [10.277, 7.444, 23.13], [1.292, 4.002, 15.36], [7.11, 8.566, 17.264], [9.774, 9.084, 17.362], [6.726, 3.92, 19.425], [5.641, 3.978, 17.517], [8.138, 5.68, 19.079], [2.588, 7.444, 23.089], [5.031, 3.932, 23.134], [1.217, 3.944, 21.616], [2.593, 5.887, 19.061], [9.51, 2.043, 17.174], [10.6, 5.692, 21.321], [5.232, 11.257, 17.902], [2.624, 9.19, 21.127], [1.324, 10.901, 19.41], [6.686, 10.969, 19.321], [4.408, 11.277, 15.98], [7.872, 9.192, 21.122], [0.615, 7.634, 16.647], [10.599, 9.194, 21.315], [1.473, 7.551, 19.491], [2.627, 5.695, 21.134], [9.13, 9.193, 22.704], [3.88, 2.185, 22.712], [8.152, 2.162, 18.807], [6.883, 5.734, 17.403], [7.874, 5.7, 21.118], [2.544, 2.131, 19.047], [5.031, 10.935, 23.137], [4.968, 7.281, 15.867], [10.277, 10.943, 23.13], [9.127, 2.192, 22.701], [7.871, 2.193, 21.115], [4.274, 5.447, 17.897], [9.195, 4.085, 18.51], [10.599, 2.196, 21.317], [5.344, 2.186, 21.315], [6.714, 7.41, 19.518], [0.381, 10.855, 15.311], [5.349, 5.689, 21.324], [3.88, 9.184, 22.712], [6.751, 2.196, 17.306], [5.446, 7.382, 17.914], [9.127, 5.692, 22.704], [10.663, 10.904, 17.561], [6.462, 10.938, 21.604], [1.773, 3.985, 19.446], [1.99, 7.452, 15.129], [1.89, 9.281, 17.236], [2.624, 2.197, 21.127], [5.348, 9.186, 21.321], [1.728, 6.048, 17.299], [7.837, 7.444, 23.083], [2.111, 0.189, 11.215], [1.218, 7.443, 21.612], [6.466, 7.439, 21.609], [3.883, 5.686, 22.717], [10.046, 4.0, 16.484], [9.187, 10.897, 19.039], [3.952, 7.469, 19.294], [4.85, 3.805, 15.689], [2.529, 4.507, 9.23], [7.823, 6.985, 15.552], [10.571, 5.954, 13.698], [3.272, 5.538, 15.542], [4.57, 9.26, 17.704], [4.296, 2.648, 18.225], [6.906, 2.861, 14.873], [7.979, 7.537, 10.642], [5.91, 8.044, 12.381], [8.718, 4.08, 15.184], [2.594, 2.074, 15.177], [9.246, 7.27, 19.094], [9.752, 6.136, 16.478], [3.658, 9.123, 15.5], [3.825, 10.991, 19.311], [1.688, 1.837, 17.271]]}, "run_times": ["melt and quench of 2 cells with the learned potential PET-MAD, 64 runs (160 atoms): 2,275 to 6,032 s each on 4 vCPUs (AMD EPYC, Intel Xeon).", "r²SCAN relaxation, 125 runs (160 atoms): 146 to 963 s each on 16 vCPUs (AMD EPYC, Intel Xeon).", "HSE06 single point, 4 runs (160 atoms): 442 to 851 s each on 16 vCPUs (AMD EPYC, Intel Xeon)."]}